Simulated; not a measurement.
{"formula": "BiTi2Se6", "space_group": "C2/m", "property": "relaxed structure and formation energy", "method": {"name": "r²SCAN+rVV10", "program": "dft", "known_error": "On layered crystals in our tests, it missed measured formation enthalpies by 0.08 eV per atom and volumes by 1.9% on average. Its competing phases and elements may have used any of our builds. Put on one zero, their energies agreed within 0.13 meV per atom in nine of ten, but about one magnetic run in fifty ended in another state."}, "notes": ["The values with spin–orbit coupling rest on a further run, with no atom moved. All the others leave it out. In our tests on four compounds of Pb, formation energies lay 0.12 eV per atom below measured enthalpies on average without the coupling, and 0.03 below with it.", "The hull is built from a list of measured and predicted phases of these elements, in the same method. Most of those were relaxed by a learned potential and then loosely by DFT, which in a few left the potential's cell as it was.", "In our tests the cohesive energies of 22 transition metals missed by 0.4 eV per atom on average, and a compound carries its elements' errors in proportion.", "Without spin–orbit coupling, which lowers free atoms of Tl, Pb, Bi and Po, the cohesive energy is too high.", "The states at the Fermi level are averaged over about 0.1 eV.", "A label such as Se1 counts that element's sites, in the structure's order.", "Our list of phases has no other structure of this formula, so none was compared."], "structure": {"cell": {"a": 16.685, "b": 3.646, "c": 7.466, "beta": 102.12}, "sites": [["Ti", "4i", 0.3283, 0, 0.6549], ["Bi", "2a", 0, 0, 0], ["Se", "4i", 0.1757, 0, 0.1073], ["Se", "4i", 0.1717, 0, 0.5897], ["Se", "4i", 0.4853, 0, 0.7022]], "relaxed_in": "r²SCAN+rVV10", "before_relaxation": {"source": "a guess, made by putting other elements into a known structure and scaling its cell", "space_group": "C2/m", "cell": {"a": 17.803, "b": 3.612, "c": 8.004, "beta": 109.37}, "sites": [["Ti", "4i", 0.3284, 0, 0.6512], ["Bi", "2a", 0, 0, 0], ["Se", "4i", 0.1653, 0, 0.1136], ["Se", "4i", 0.1772, 0, 0.5839], ["Se", "4i", 0.4809, 0, 0.7281]]}}, "values": {"formation_energy_eV_per_atom": -0.899, "energy_above_hull_meV_per_atom": 92, "cohesive_energy_eV_per_atom": 4.08, "band_gap_eV": 0.0, "states_at_fermi_level_per_eV_per_atom": 0.36, "unenhanced_sommerfeld_coefficient_mJ_per_K2_per_mol_of_atoms": 0.86, "density_g_per_cm3": 5.82, "volume_Å3_per_atom": 24.67, "magnetic_order": "none", "formation_energy_with_spin_orbit_eV_per_atom": -0.871, "band_gap_with_spin_orbit_eV": 0.0, "states_at_fermi_level_with_spin_orbit_per_eV_per_atom": 0.32, "dimensions_of_bonding": 2, "is_polar": false, "nearest_neighbours_Å": {"Ti–Se": 2.56, "Bi–Se": 2.85}, "neighbours": {"Ti": "6 Se (3 at 2.56, 1 at 2.57 and 2 at 2.58 Å) [TiSe₆ octahedron, angles 87 to 95°]", "Bi": "6 Se (4 at 2.85 and 2 at 2.87 Å) [BiSe₆ octahedron, angles 80 to 100°]", "Se1": "2 Ti at 2.56 Å (91° apart) and 1 Bi at 2.87 Å", "Se2": "3 Ti (1 at 2.56 and 2 at 2.58 Å)", "Se3": "1 Ti at 2.57 Å and 2 Bi at 2.85 Å"}, "shortest_distances_of_other_pairs_Å": {"Ti–Ti": 3.6, "Bi–Bi": 3.65, "Ti–Bi": 3.88}, "lowest_mixture_of_other_formulas": [{"formula": "TiSe2", "space_group": "P-3m1", "share_of_atoms": 0.667, "formation_energy_eV_per_atom": -1.304, "structure_is_from": "the Materials Project"}, {"formula": "Bi2Se3", "space_group": "R-3m", "share_of_atoms": 0.278, "formation_energy_eV_per_atom": -0.439, "structure_is_from": "the Materials Project"}, {"formula": "Se", "share_of_atoms": 0.056}], "energy_above_that_mixture_meV_per_atom": 92}, "notes_on_the_results": {"notes": ["DFT reaches this structure both by itself and after a learned potential has taken the relaxation's first steps. No distortion of lower symmetry was looked for, except any that an order of spins or orbitals brings, so the crystal may be unstable against one.", "Through its 6 Se, Ti shares edges with 4 Ti and 2 Bi. Through its 6 Se, Bi shares edges with 4 Ti and 2 Bi.", "The strongest bonds, judged by their lengths, form layers, and the shortest contact between those is Se–Se at 3.16 Å.", "The formation energy is relative to rhombohedral Bi, ω-Ti (lower in r²SCAN+rVV10 than its usual form) and trigonal Se.", "No lower state came from starting with parallel spins."]}, "run_times": {"relaxation_and_ground_state": ["The learned potential PET-MAD, first guess at the structure, which DFT may not use (9 atoms): 10 s on 4 vCPUs (AMD EPYC).", "r²SCAN+rVV10 single point, 3 runs (9 atoms): from 12 s (160 k-points, light settings) to 17 s (60 k-points, spin-polarised) on 4 vCPUs (AMD EPYC), summing to 42 s.", "r²SCAN+rVV10 single point, 2 runs (9 atoms, 160 k-points, spin-polarised, light settings): 8 to 9 s each on 16 vCPUs (AMD EPYC).", "r²SCAN+rVV10 relaxation, 4 runs (9 atoms): from 13 s (64 k-points, 7 steps) to 26 s (450 k-points, 7 steps) on 16 vCPUs (AMD EPYC), summing to 72 s.", "r²SCAN+rVV10 single point with band energies (9 atoms, 240 k-points, bands at 282 k-points): 16 s on 16 vCPUs (AMD EPYC).", "r²SCAN+rVV10 single point with density of states (9 atoms, 96 k-points, 768-point k-mesh for the density of states): 15 s on 16 vCPUs (AMD EPYC).", "r²SCAN+rVV10+SOC single point with density of states (9 atoms, 96 k-points, 768-point k-mesh for the density of states): 38 s on 16 vCPUs (AMD EPYC).", "Together these used 46 vCPU-minutes."]}}